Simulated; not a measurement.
{"formula": "Al3Te4", "space_group": "R-3m", "property": "one free layer's structure and bands, and the energy to peel it off the crystal", "method": {"name": "r²SCAN+rVV10", "program": "dft", "known_error": "In our tests its exfoliation energies lay within the wide scatter of measurements for three crystals and 35% under the one measurement for a fourth, and of gapless layers only graphene has been compared, whose work function it put 0.3 eV too low."}, "notes": ["The layer's values leave out spin–orbit coupling.", "The shortest contact between the crystal's layers is Te–Te.", "The layer was relaxed with about 14 Å of vacuum between its images, keeping its symmetry, and wasn't tested for distortions or unstable vibrations. Its cell is converged to about 0.3% by its stress, with any steps made between relaxations in fixed cells.", "The space group and the ground state are the bulk crystal's, as are the sizes of the errors in the later notes, though their warnings about the method hold for the layer too."], "structure": {"free_layer": {"layer_group_in_its_standard_setting": "p-3m1", "cell": {"a": 4.032, "b": 4.032, "gamma": 120.0}, "columns": ["element", "x", "y", "height_Å"], "atoms": [["Al", 0.6667, 0.3333, -3.625], ["Al", 0.0, 0.0, 0.0], ["Al", 0.3333, 0.6667, 3.625], ["Te", 0.0, 0.0, -4.957], ["Te", 0.3333, 0.6667, -1.624], ["Te", 0.6667, 0.3333, 1.624], ["Te", 0.0, 0.0, 4.957]], "relaxed_in": "r²SCAN+rVV10"}, "bulk_crystal": {"cell": {"a": 4.032, "c": 40.162}, "sites": [["Al", "3a", 0, 0, 0], ["Al", "6c", 0, 0, 0.4233], ["Te", "6c", 0, 0, 0.1232], ["Te", "6c", 0, 0, 0.2929]], "relaxed_in": "r²SCAN+rVV10", "starting_structure": "a calculated one from the Alexandria database"}}, "values": {"exfoliation_energy_meV_per_Å2": 17.0, "exfoliation_energy_meV_per_atom": 34, "layer_band_gap_eV": 0.0, "layer_states_at_fermi_level_per_eV_per_atom": 0.2, "layer_work_function_eV": 4.8, "layer_magnetic_order": "none", "layer_thickness_between_outermost_nuclei_Å": 9.91, "layer_strain_when_freed_percent": 0.0, "layer_spacing_in_the_crystal_Å": 13.39, "shortest_contact_between_layers_Å": 4.19}, "ground_state": {"method": "r²SCAN+rVV10", "program": "dft", "energy_above_hull_meV_per_atom": 94, "magnetic_order": "none"}, "run_times": {"this_property": ["r²SCAN+rVV10 single point, 4 runs (7 atoms, 980 k-points): 9 to 12 s each on 16 vCPUs (AMD EPYC), summing to 41 s.", "r²SCAN+rVV10 single point, 2 runs (7 atoms, 196 k-points, cell with vacuum): 8 s each on 4 vCPUs (AMD EPYC).", "r²SCAN+rVV10 relaxation in a fixed cell, 2 runs (7 atoms, 196 k-points, cell with vacuum): 8 s (5 steps) and 9 s (6 steps) on 16 vCPUs (Intel Xeon).", "r²SCAN+rVV10 single point with band energies (7 atoms, 196 k-points, bands at 104 k-points, cell with vacuum): 5 s on 16 vCPUs (AMD EPYC).", "Together these used 18 vCPU-minutes."]}}